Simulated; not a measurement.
{"formula": "CdMn2Cl6", "space_group": "P-31m", "property": "magnetic ordering temperature, exchange couplings and magnons", "method": {"name": "r²SCAN+U+rVV10 (U = 1.7 eV on Mn) fit to collinear orders' energies, with a classical Monte Carlo", "program": "The DFT code and UppASD 6.0.2", "known_error": "On oxides and fluorides with a U it was mostly too low, and came within a quarter of the measured ordering temperature for 7 of 9 in our first test but only 1 of 11 in a second, where it gave 0.1 to 2 times the measured one, and it was far too high for a ferromagnetic iodide."}, "notes": ["These values belong to the calculated collinear order, which may well not be the real one, and another order would have others.", "The couplings are from the energies of collinear orders, with the relaxed crystal held. 12 runs were made, in cells of up to 18 atoms. The k-meshes have 24 to 64 points.", "The magnons are from linear spin-wave theory without anisotropy.", "The Curie–Weiss temperature is much rougher than an ordering temperature, and can have the wrong sign where couplings compete.", "A coupling's neighbours are the number of such pairs that an atom of its first site has, on average.", "With the same couplings, quantum spins S would have mean-field and Curie–Weiss temperatures (S + 1)/S times as large as these classical ones.", "With a U the couplings and magnons may still be too strong. Classical spins order too low, which can hide that in the temperature.", "The remaining notes are on the crystal's structure and ground state.", "In our tests on five chlorides and bromides, the gap in r²SCAN with a U was up to 1.5 eV too narrow.", "r²SCAN+U+rVV10 can choose the wrong magnetic order, or give one to a crystal that really has none."], "caution": "Some of these results are doubtful; see the notes after them.", "values": {"neel_temperature_K": 7.4, "mean_field_temperature_K": 14, "curie_weiss_temperature_K": 12, "model_keeps_the_order": true, "magnon_bandwidth_meV": 2.8, "fastest_magnon_speed_km_per_s": 0.14, "slowest_magnon_speed_km_per_s": 0.11, "mean_spins_with_what_they_induce_μB": {"Mn": 5.0}, "chief_couplings": [{"pair": "Mn–Mn", "distance_Å": 3.74, "neighbours": 3, "spins": "parallel", "J_meV": 1.25}, {"pair": "Mn–Mn", "distance_Å": 5.82, "neighbours": 2, "spins": "opposed", "J_meV": -0.15}, {"pair": "Mn–Mn", "distance_Å": 7.47, "neighbours": 3, "spins": "parallel", "J_meV": -0.12}]}, "structure": {"cell": {"a": 6.473, "c": 5.822}, "sites": [["Cd", "1a", 0, 0, 0], ["Mn", "2c", "1/3", "2/3", 0], ["Cl", "6k", 0.3431, 0, 0.2418]], "relaxed_in": "r²SCAN+U+rVV10 (U = 1.7 eV on Mn)", "starting_structure": "a calculated one, made by putting other elements into a structure from the Materials Project or the Crystallography Open Database and relaxing it with the learned potential PET-OMat"}, "ground_state": {"method": "r²SCAN+U+rVV10", "program": "dft", "energy_above_hull_meV_per_atom": 4, "magnetic_order": "antiferromagnetic", "kind_of_order_is_decided_in_this_method": false}, "notes_on_the_results": {"notes": ["They are fitted to E = −Σ J e·e over pairs of unit vectors, so a positive J favours parallel spins. There are 5 couplings, out to 7.5 Å, which take in those of longer bonds. Of the couplings, 2 are too small to tell from none, and taken as none. The fit misses the energies by 0.13 meV per spin, where those energies span 3.8 meV per spin. So large a misfit could hide weak couplings that matter, so the results are rough.", "All of one atom's couplings add up to: Mn +3.70 meV. In such a sum each counts as positive where it favours this order. In the model, parallel spins lie 0.31 meV per spin above this order, with the structure held.", "In the model this order is stable against every small turn, so no spiral, canting or other order lies lower.", "The remaining notes are on the crystal's structure and ground state.", "The magnetic order is undecided, since the lowest states are too close to rank with confidence.", "The gap depends on the order: in r²SCAN+U+rVV10 and on the same k-points, another state, with a net moment of 10.0 μB per formula unit, has a gap that is 0.12 eV narrower."]}, "run_times": {"this_property": ["r²SCAN+U+rVV10 single point, 5 runs (spin-polarised): from 15 s (9 atoms, 4×4×4 k-mesh) to 22 s (18 atoms, 32 k-points) on 4 vCPUs (Intel Xeon), summing to 96 s.", "r²SCAN+U+rVV10 single point, 7 runs (18 atoms, 24 k-points, spin-polarised): 8 to 15 s each on 16 vCPUs (Intel Xeon), summing to 75 s.", "UppASD, classical Heisenberg Monte Carlo temperature scan with the model's ground state and spin waves (4 spins and 16 couplings per cell, supercells of some thousands of spins): 30 s on 16 vCPUs (AMD EPYC).", "Together these used 34 vCPU-minutes."]}}